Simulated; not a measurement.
{"molecule": "Ge(allyl)Me3", "what": "The cross section and rate for the ionisation of (allyl)trimethylgermane by electrons, with its polarisability, in the gas", "formula": "C6H14Ge", "ligands": {"allyl": "allyl", "Me": "methyl"}, "about": "Each species is calculated as one molecule in vacuum, in its lowest form found. Molecules are chosen to fill series, and some have never been made.", "series": ["The ions of M(allyl)Me3, in the gas", "The ions of GeMe3X, in the gas"], "method": {"structure": "The lowest form found of the neutral, a singlet, from starts that the learned potential OrbMol-v2 proposed. It was relaxed in ωB97X-D3(BJ), in PySCF.", "cross_section": "The binary-encounter-Bethe (BEB) model of Kim and Rudd (Phys. Rev. A 50, 3954), a formula with no fitted constant, on the binding and kinetic energies of Hartree–Fock orbitals from PySCF 2.15.1. Those are in def2-TZVP. The level with the largest share (98%) of the orbital that ωB97X-D3(BJ)'s ion lacks is moved to ωB97M-V's vertical ionisation energy, as is any that lies above that, and the others keep Hartree–Fock's energies, which are often too deep. The rates depend strongly on those levels, so they're rougher than the peak. It's the total over all the ions that a collision gives, but leaves out excitation followed by autoionisation. Orbitals of like energies are listed together. Atoms beyond Ne have that basis uncontracted, and SBKJC core potentials, after Huo and Kim (Chem. Phys. Lett. 319, 576). Ionisation from those cores is left out.", "on_G₀W₀'s_levels": "The same sum, on ωB97X-D3(BJ)'s orbitals in that basis, with their binding energies from PySCF's G₀W₀ (density-fitted, by analytic continuation), and with no level moved. Each estimates a band of the photoelectron spectrum, without spin–orbit coupling, though beyond about 20 eV a real band often breaks up into satellites. Levels that DFT puts deeper than 40 eV only keep DFT's energies, and are marked so. A level's make-up is Löwdin's, in the free atoms' orbitals.", "dipole_and_polarisability": "ωB97M-V without its VV10 term, in PySCF, with all electrons in x2c-TZVPPall and diffuse functions. The polarisability is the electronic part alone, from the dipole in small static fields."}, "checks_against_measurements": ["On 13 measured peak cross sections of main-group molecules (etchants, CO2 and halides of Si, Ga, Ge and Sn), BEB on Hartree–Fock's levels is off by a mean of 1.54 Å² (20.6%), and it misses the limits that were set beforehand (20% in values, 50% in their differences, and 85% of those with the right sign). Its mean signed error is -9.8%, and its largest is 3.71 Å². Its differences between related molecules are 38% off, and 10 of the 11 that are clearly not zero have the right sign. On those 13, BEB on G₀W₀'s levels is off by 22.7%, and misses the limits too. On 7 more (alcohols, oxides of nitrogen and C2H2), which are too few to judge, the two are off by 12.5% and 20.6%, or 16.1% and 19.5% with a rough value for SiMe4.", "The rates, and the cross sections away from the peak, aren't checked.", "On 240 measured photoelectron bands up to 20 eV, of 50 small closed-shell molecules with no metal (matched in order), G₀W₀ is off by a mean of 0.24 eV (1.6%) and at most 1.0 eV, which passes the limit of 3% that was set beforehand. On 58 measured first bands of closed shells, many with heavy atoms, G₀W₀ is off by a mean of 0.15 eV (1.3%) and at most 0.5 eV, which passes the limit of 3% that was set beforehand. Radicals' aren't checked.", "On 16 measured polarisabilities (of hydrides, halides, three metallocenes and OsO4), ωB97M-V is off by a mean of 0.31 Å³ (3.6%), which passes the limit of 6% that was set beforehand, as do its trends. It had no case like this one, so this counts as unchecked."], "vertical_ionisation_energy_eV": {"ωB97M-V": 8.72, "PBE0-D3(BJ)": 8.54, "r²SCAN-D4": 8.42, "B2GP-PLYP-D3(BJ)": 8.72, "CCSD(T)": 8.91}, "Hartree–Fock_orbitals_[binding_eV,kinetic_eV,electrons]": [[9.1, 28.1, 2, "moved to the ionisation energy"], [11.1, 27.5, 4], [11.9, 28.0, 2], [13.3, 29.8, 2], [14.2, 29.8, 2], [14.6, 26.2, 6], [15.1, 24.6, 4], [15.4, 23.3, 2], [15.9, 30.3, 2], [17.1, 25.3, 2], [17.6, 21.5, 2], [20.4, 32.2, 2], [24.8, 36.5, 2], [24.9, 32.8, 4], [26.2, 28.9, 2], [28.8, 38.3, 2], [305.1, 435.9, 12]], "BEB_cross_section_Å²": {"10 eV": 0.257, "12 eV": 0.855, "15 eV": 2.53, "20 eV": 7.0, "30 eV": 13.5, "50 eV": 18.6, "70 eV": 19.6, "100 eV": 18.9, "200 eV": 14.7, "500 eV": 8.48, "1000 eV": 5.1}, "its_peak": {"eV": 71, "Å²": 19.6}, "BEB_rate_coefficient_for_Maxwellian_electrons_m³_per_s": {"kT = 2 eV": {"value": 5.1e-16, "with_the_methods'_highest_and_lowest_ionisation_energies": [4.7e-16, 5.7e-16]}, "kT = 3 eV": {"value": 3.9e-15, "with_the_methods'_highest_and_lowest_ionisation_energies": [3.8e-15, 4.2e-15]}, "kT = 5 eV": {"value": 2.5e-14, "with_the_methods'_highest_and_lowest_ionisation_energies": [2.5e-14, 2.6e-14]}, "kT = 10 eV": {"value": 1.3e-13, "with_the_methods'_highest_and_lowest_ionisation_energies": [1.3e-13, 1.4e-13]}}, "on_G₀W₀'s_levels": {"G₀W₀_levels_[binding_eV,kinetic_eV,electrons,make-up]": [[9.0, 29.7, 2, "85% C 2p"], [10.5, 28.4, 4, "68% C 2p"], [11.3, 29.3, 2, "79% C 2p"], [12.5, 30.1, 2, "56% C 2p, 40% H 1s"], [13.2, 31.0, 2, "64% C 2p, 34% H 1s"], [13.8, 26.8, 6, "59% C 2p, 38% H 1s"], [14.3, 24.6, 6, "60% C 2p, 33% H 1s"], [14.6, 29.9, 2, "70% C 2p, 24% H 1s"], [15.8, 26.6, 2, "64% C 2p, 27% H 1s"], [16.1, 21.3, 2, "58% C 2p, 23% Ge 4s"], [18.4, 32.8, 2, "37% C 2p, 32% H 1s"], [21.7, 37.5, 2, "48% C 2s, 26% H 1s"], [21.9, 33.7, 4, "51% C 2s, 38% H 1s"], [22.9, 29.0, 2, "48% C 2s, 29% H 1s"], [24.7, 38.3, 2, "67% C 2s"], [279.2, 435.5, 12, "99% C 1s", "DFT's"]], "BEB_cross_section_Å²": {"10 eV": 0.182, "12 eV": 1.01, "15 eV": 3.25, "20 eV": 8.41, "30 eV": 15.6, "50 eV": 20.9, "70 eV": 21.8, "100 eV": 20.8, "200 eV": 16.1, "500 eV": 9.22, "1000 eV": 5.53}, "its_peak": {"eV": 68, "Å²": 21.8}, "BEB_rate_coefficient_for_Maxwellian_electrons_m³_per_s": {"kT = 2 eV": 5.8e-16, "kT = 3 eV": 4.6e-15, "kT = 5 eV": 3e-14, "kT = 10 eV": 1.6e-13}, "agreement": "Its first level, at 8.98 eV, is 3% above ωB97M-V's vertical ionisation energy. Its peak is 11% above that on Hartree–Fock's levels, and its rate at kT = 3 eV is 18% above theirs."}, "in_ωB97M-V": {"dipole_moment_D": 0.66, "mean_polarisability_Å³": 16.1}, "atoms_in_ωB97X-D3(BJ)_Å": "Ge 0.000 0.000 0.000; C -0.291 -1.917 -0.347; C -0.535 -2.652 0.934; C -1.730 -3.020 1.408; H -1.151 -2.013 -1.030; H 0.598 -2.311 -0.867; H 0.353 -2.858 1.547; H -2.649 -2.838 0.840; H -1.831 -3.520 2.376; C 1.425 0.202 1.320; H 1.629 1.267 1.509; H 1.138 -0.267 2.274; H 2.356 -0.269 0.968; C -1.661 0.752 0.691; H -1.522 1.803 0.988; H -1.997 0.181 1.570; H -2.454 0.711 -0.072; C 0.506 0.882 -1.668; H 0.656 1.961 -1.507; H -0.279 0.755 -2.429; H 1.442 0.460 -2.064", "run_times": ["ωB97X-D3(BJ) relaxations of a neutral species, with its vibrations, and its single points in four functionals and with spin–orbit coupling, and its ions at that structure, its Hartree–Fock orbitals and its dipole in small fields, in PySCF (21 atoms): 786 s on 8 vCPUs (AMD EPYC).", "ωB97X-D3(BJ) single points of a neutral and its cation, with the neutral's Hartree–Fock orbitals and G0W0 levels, in PySCF (21 atoms): 107 s on 8 vCPUs (Intel Xeon)."]}